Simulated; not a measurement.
{"series": "Permittivity and gap: perovskite SrMO₃ with 2 Y for Sr and 1 Sr vacancy in 8 formula units, in the lowest arrangement found, stress-free", "what_changes": "M", "about": "These values are gathered from the members' own records, and the series may have further members that aren't given here. A pair of members is compared in the methods that have both. The methods disagree on it if two put it in opposite orders, each by more than any stated margin, and it's otherwise too close to tell if one is within that margin. Signs are counted likewise. A percentage is null where the mean size is within the margin. Agreement between methods doesn't show that they're right.", "quantities": [{"quantity": "1000 over the mean static permittivity", "methods_and_checks": [{"for": ["Hf", "Zr"], "about": "DFT in VASP at 0 K, in small ordered cells, from structures that the learned potential PET-MAD proposed. Each functional has its own relaxations. A ferroelectric cell's permittivity is that of one frozen domain. So a dopant or strain that makes it more polar can lower it here, and yet raise it at room temperature, by bringing the Curie point nearer. No such permittivity has a check against measurements. Of the checks against measurements that bear on such cells, r²SCAN+rVV10 passed 2 and missed 1, as the members' records say. It missed the check of changes with doping and alloying. A doped cell is one arrangement in one shape of cell, either of which can decide the sign of a change."}, {"for": ["Ti"], "about": "DFT in VASP at 0 K, in small ordered cells, from structures that the learned potential PET-MAD proposed. Each functional has its own relaxations. A ferroelectric cell's permittivity is that of one frozen domain. So a dopant or strain that makes it more polar can lower it here, and yet raise it at room temperature, by bringing the Curie point nearer. No such permittivity has a check against measurements. Of the checks against measurements that bear on such cells, r²SCAN+rVV10 passed 2 and missed 3, as the members' records say. It missed the check of changes with doping and alloying. A doped cell is one arrangement in one shape of cell, either of which can decide the sign of a change. Undoped SrTiO₃ is slightly ferroelectric here in r²SCAN+rVV10 and PBEsol, but not in the LDA, so a change that undoes this can raise its permittivity. The real crystal isn't polar even when cold, because of its ions' quantum motion, which is left out here."}], "members": [{"member": "Hf", "note": "As the cell repeats, its added Y atoms form endless rows of sites under 4 Å apart. By formal charges, its ions' shifts give a polarisation in µC/cm² of 11.9 in r²SCAN+rVV10, 12.4 in PBEsol and 12.7 in the LDA.", "r²SCAN+rVV10": 42.5, "PBEsol": 39.6, "LDA": 42.6}, {"member": "Ti", "note": "By formal charges, its ions' shifts give a polarisation in µC/cm² of 40.3 in r²SCAN+rVV10, 42.7 in PBEsol and 37.8 in the LDA. Its own record lists a doubt.", "r²SCAN+rVV10": 16.7, "PBEsol": 16.5, "LDA": 17.0}, {"member": "Zr", "note": "As the cell repeats, its added Y atoms form endless rows of sites under 4 Å apart. By formal charges, its ions' shifts give a polarisation in µC/cm² of 12.9 in r²SCAN+rVV10, 13.4 in PBEsol and 13.6 in the LDA. Its own record lists a doubt.", "r²SCAN+rVV10": 34.9, "PBEsol": 33.0, "LDA": 36.8}], "agreement": {"margin": 0.5, "all methods": {"on_each_member's_sign": {"agree": 3, "disagree": 0}, "on_each_pair's_order": {"agree": 3, "disagree": 0}}, "PBEsol against r²SCAN+rVV10": {"on_each_member's_sign": {"agree": 3, "disagree": 0}, "on_each_pair's_order": {"agree": 3, "disagree": 0}, "mean_difference": -1.67, "mean_absolute_difference_as_percent_of_the_mean_size": 5.3, "mean_absolute_difference_in_changes_between_members_as_percent_of_their_mean_size": 10.5}, "LDA against r²SCAN+rVV10": {"on_each_member's_sign": {"agree": 3, "disagree": 0}, "on_each_pair's_order": {"agree": 3, "disagree": 0}, "mean_difference": 0.767, "mean_absolute_difference_as_percent_of_the_mean_size": 2.4, "mean_absolute_difference_in_changes_between_members_as_percent_of_their_mean_size": 7.0}}}, {"quantity": "the permittivity between fields of ±1 MV/cm along the most polarisable axis", "methods_and_checks": [{"for": ["Hf", "Zr"], "about": "DFT in VASP at 0 K, in small ordered cells, from structures that the learned potential PET-MAD proposed. Each functional has its own relaxations. For such cells it has no check against measurements. A doped cell is one arrangement in one shape of cell, either of which can decide the sign of a change."}, {"for": ["Ti"], "about": "DFT in VASP at 0 K, in small ordered cells, from structures that the learned potential PET-MAD proposed. Each functional has its own relaxations. Of the checks against measurements that bear on such cells, r²SCAN+rVV10 passed none and missed 1, as the members' records say. A doped cell is one arrangement in one shape of cell, either of which can decide the sign of a change."}], "members": [{"member": "Hf", "note": "As the cell repeats, its added Y atoms form endless rows of sites under 4 Å apart.", "r²SCAN+rVV10": 26.2, "PBEsol": 28.3, "LDA": 26.0}, {"member": "Ti", "note": "Its own record lists a doubt.", "r²SCAN+rVV10": 76.7, "PBEsol": 78.1, "LDA": 74.4}, {"member": "Zr", "note": "As the cell repeats, its added Y atoms form endless rows of sites under 4 Å apart. Its own record lists a doubt.", "r²SCAN+rVV10": 31.7, "PBEsol": 33.8, "LDA": 29.9}], "agreement": {"margin": 2.2, "all methods": {"on_each_member's_sign": {"agree": 3, "disagree": 0}, "on_each_pair's_order": {"agree": 3, "disagree": 0}}, "PBEsol against r²SCAN+rVV10": {"on_each_member's_sign": {"agree": 3, "disagree": 0}, "on_each_pair's_order": {"agree": 3, "disagree": 0}, "mean_difference": 1.87, "mean_absolute_difference_as_percent_of_the_mean_size": 4.2, "mean_absolute_difference_in_changes_between_members_as_percent_of_their_mean_size": 1.4}, "LDA against r²SCAN+rVV10": {"on_each_member's_sign": {"agree": 3, "disagree": 0}, "on_each_pair's_order": {"agree": 3, "disagree": 0}, "mean_difference": -1.43, "mean_absolute_difference_as_percent_of_the_mean_size": 3.2, "mean_absolute_difference_in_changes_between_members_as_percent_of_their_mean_size": 4.2}}}, {"quantity": "the gap, in eV", "methods_and_checks": ["DFT in VASP at 0 K, in small ordered cells, from structures that the learned potential PET-MAD proposed. Each functional has its own relaxations, but for the hybrids and any G₀W₀, which are on the r²SCAN+rVV10 structures. Of the checks against measurements that bear on such cells, HSE06 passed 1 and missed none, as the members' records say. A doped cell is one arrangement in one shape of cell, either of which can decide the sign of a change."], "members": [{"member": "Hf", "note": "As the cell repeats, its added Y atoms form endless rows of sites under 4 Å apart.", "r²SCAN+rVV10": 4.83, "PBEsol": 4.24, "LDA": 4.22, "HSE06": 5.93, "dielectric-dependent hybrid": 6.46}, {"member": "Ti", "note": "Its own record lists a doubt.", "r²SCAN+rVV10": 2.32, "PBEsol": 1.93, "LDA": 1.89, "HSE06": 3.47, "dielectric-dependent hybrid": 3.51}, {"member": "Zr", "note": "As the cell repeats, its added Y atoms form endless rows of sites under 4 Å apart. Its own record lists a doubt.", "r²SCAN+rVV10": 4.37, "PBEsol": 3.81, "LDA": 3.83, "HSE06": 5.46, "dielectric-dependent hybrid": 5.87}], "agreement": {"margin": 0.02, "all methods": {"on_each_member's_sign": {"agree": 3, "disagree": 0}, "on_each_pair's_order": {"agree": 3, "disagree": 0}}, "PBEsol against r²SCAN+rVV10": {"on_each_member's_sign": {"agree": 3, "disagree": 0}, "on_each_pair's_order": {"agree": 3, "disagree": 0}, "mean_difference": -0.513, "mean_absolute_difference_as_percent_of_the_mean_size": 13.4, "mean_absolute_difference_in_changes_between_members_as_percent_of_their_mean_size": 8.0}, "LDA against r²SCAN+rVV10": {"on_each_member's_sign": {"agree": 3, "disagree": 0}, "on_each_pair's_order": {"agree": 3, "disagree": 0}, "mean_difference": -0.527, "mean_absolute_difference_as_percent_of_the_mean_size": 13.7, "mean_absolute_difference_in_changes_between_members_as_percent_of_their_mean_size": 7.2}, "HSE06 against r²SCAN+rVV10": {"on_each_member's_sign": {"agree": 3, "disagree": 0}, "on_each_pair's_order": {"agree": 3, "disagree": 0}, "mean_difference": 1.11, "mean_absolute_difference_as_percent_of_the_mean_size": 29.0, "mean_absolute_difference_in_changes_between_members_as_percent_of_their_mean_size": 2.4}, "dielectric-dependent hybrid against r²SCAN+rVV10": {"on_each_member's_sign": {"agree": 3, "disagree": 0}, "on_each_pair's_order": {"agree": 3, "disagree": 0}, "mean_difference": 1.44, "mean_absolute_difference_as_percent_of_the_mean_size": 37.5, "mean_absolute_difference_in_changes_between_members_as_percent_of_their_mean_size": 17.5}}}]}